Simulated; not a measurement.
{"formula": "Sr3CaIrO6", "space_group": "R-3c", "property": "orbital make-up of the electronic states", "method": {"name": "r²SCAN, with Löwdin's projections of the states", "program": "our DFT code", "known_error": "In our tests on 61 crystals, our DFT code and VASP agreed within 0.05 eV on a centre and 1 point on a share nine times in ten, but another choice of orbitals often changes a share by 10 to 60% of itself, and typically moves a centre by 0.1 eV, or by 0.3 for an early metal's d and 0.7 for a metal's p."}, "notes": ["Our DFT code projects the states on free atoms' orbitals, made orthogonal by Löwdin's method, and our own script averages over energy, so counts and shares are approximate.", "A shell's centre is the mean energy of the middle 80% of its filled states, over all its element's atoms, and its marks are the means around their 10% and 90% points. Its count includes its share of the bonds, so a formally empty shell has one too.", "What a shell has below the lowest energy that is counted, as in the 2s bands of N, O and F, is left out, so its count can be short.", "Energies are from the valence-band top, and states are counted down to −12 eV. A shell may have gaps between its marks, so its centre is a mean and needn't be a level. Weight in a distant band can pull a mark far out, and the centre too.", "The shares of the highest filled and the lowest empty state are means over any states that are degenerate with them. Those within 0.3 eV can differ, since a flatter band nearby can outweigh that state.", "The rest of the states lies in shells that aren't named, such as most elements' outer s, or in no orbital, as between the atoms. Most metals' empty p shells aren't projected on, so their neighbours' counts and shares take in part of that weight.", "The empty d shells of Sr and Ca are projected on for the shares, and not for the counts.", "The d shells of Sr and Ca are wide enough to take in part of the neighbours' states, so their weight in the filled states can be too high.", "These states are calculated without spin–orbit coupling, which would split Ir 5d, and could mix or swap the make-up of the band edges.", "The remaining notes are on the crystal's structure and ground state.", "The ground state's two gaps alone don't show whether spin–orbit coupling has inverted the bands.", "The magnetic orders were compared without spin–orbit coupling, which is strong on Ir, and can change which is lowest.", "r²SCAN can choose the wrong magnetic order, or give one to a crystal that really has none."], "caution": "The crystal's structure or ground state is in some doubt; see the notes after the results.", "structure": {"cell": {"a": 9.743, "c": 11.459}, "sites": [["Sr", "18e", 0.3639, 0, 0.25], ["Ca", "6a", 0, 0, 0.25], ["Ir", "6b", 0, 0, 0], ["O", "36f", 0.0239, 0.1798, 0.3946]], "relaxed_in": "r²SCAN", "starting_structure": "a calculated one from the Materials Project"}, "values": {"filled_shells": {"Ir 5d": {"electrons_per_atom": 6.7, "centre_eV": -3.61, "lower_mark_eV": -5.9, "upper_mark_eV": -0.3}, "O 2p": {"electrons_per_atom": 5.2, "centre_eV": -3.39, "lower_mark_eV": -5.6, "upper_mark_eV": -1.7}}, "shares_within_0.3_eV_of_the_valence_band_top_percent": {"Ir 5d": 54, "O 2p": 39, "Sr 4d": 4, "Ca 3d": 1, "the rest": 2}, "shares_within_0.3_eV_of_the_conduction_band_bottom_percent": {"Ir 5d": 59, "O 2p": 34, "Sr 4d": 4, "Ca 3d": 1, "the rest": 2}, "shares_of_the_highest_filled_state_percent": {"Ir 5d": 52, "O 2p": 44, "Sr 4d": 2, "Ca 3d": 1, "the rest": 1}, "shares_of_the_lowest_empty_state_percent": {"Ir 5d": 60, "O 2p": 30, "Sr 4d": 7, "Ca 3d": 1, "the rest": 2}, "other_spins_edge_below_the_valence_band_top_eV": 0.17, "other_spins_edge_above_the_conduction_band_bottom_eV": 2.8, "top_and_bottom_have_opposite_spins": false}, "ground_state": {"method": "r²SCAN", "program": "our DFT code", "energy_above_hull_meV_per_atom": 0, "magnetic_order": "ferromagnetic"}, "notes_on_the_results": {"notes": ["The remaining notes are on the crystal's structure and ground state.", "A distortion to a lower symmetry strains the crystal by up to 0.8% and shifts atoms by up to 0.03 Å, which is averaged out in the structure that is given.", "Without a U, the gap in r²SCAN of a compound with moments on an open d shell can be several times too narrow."]}, "run_times": {"this_property": ["Our DFT code, r²SCAN single point with density of states, 2 runs (22 atoms, 5×5×5 k-mesh, 8×8×8 k-mesh for the density of states, spin-polarised): 2.5 to 3.2 min each on 16 vCPUs (Intel Xeon).", "Of these, the runs added for the analysis of the shells used 41 vCPU-minutes.", "Of these, the runs added for the analysis of the band edges used 51 vCPU-minutes."]}}